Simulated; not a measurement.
{"formula": "La12Pd5In", "space_group": "Immm", "property": "plasma frequency and Fermi velocity", "method": {"name": "r²SCAN", "program": "The DFT code and BoltzTraP2 26.3.1", "known_error": "In our tests on 28 metals, its plasma frequencies missed the measured ones by 13% in the median and were mostly too high, most of all in the magnets Fe and FeSn, at 1.7 and 2.6 times the measured."}, "notes": ["BoltzTraP2 interpolated the bands from 3187 irreducible k-points. The sums over the Fermi surface are at 300 K, without spin–orbit coupling. The plasma frequency is Drude's, unscreened. All electrons are taken to have one mean free path λ, which isn't calculated. Correlations that make electrons heavier are left out."], "structure": {"cell": {"a": 9.947, "b": 10.378, "c": 10.804}, "sites": [["La", "8l", 0, 0.186, 0.2122], ["La", "8m", 0.3037, 0, 0.3268], ["La", "8n", 0.2967, 0.1784, 0], ["Pd", "2a", 0, 0, 0], ["Pd", "4g", 0, 0.3574, 0], ["Pd", "4j", 0.5, 0, 0.1329], ["In", "2c", 0.5, 0.5, 0]], "relaxed_in": "r²SCAN", "starting_structure": "a calculated one from the Alexandria database"}, "values": {"plasma_frequency_eV": 2.0, "rms_fermi_velocity_1e5_m_per_s": 2.33, "resistivity_times_mean_free_path_1e-16_ohm_m2": 30.7, "lowest_plasma_frequency_eV": 1.89, "highest_plasma_frequency_eV": 2.14, "resistivity_times_mean_free_path_along_best_axis_1e-16_ohm_m2": 27.2, "resistivity_times_mean_free_path_along_worst_axis_1e-16_ohm_m2": 34.5}, "ground_state": {"method": "r²SCAN", "program": "dft", "energy_above_hull_meV_per_atom": 17, "magnetic_order": "none"}, "notes_on_the_results": {"notes": ["The plasma frequency is 2.14 eV along c, 1.97 along b and 1.89 along a, with a root mean square of 2.00. On their own k-mesh, these sums have 0.87 states per eV and atom at the Fermi level.", "The resistivity times λ is 27.2 × 10⁻¹⁶ Ω m² along c, 31.1 along b and 34.5 along a, with a harmonic mean of 30.7."]}, "run_times": {"this_property": ["r²SCAN single point with band energies, 15 runs (18 atoms, 96 k-points): from 29 s (bands at 38 k-points) to 2.9 min (bands at 797 k-points) on 16 vCPUs, summing to 25 min.", "BoltzTraP2, band interpolation and Boltzmann transport, 5 runs (18 atoms, 11 bands): from 3 s (38 irreducible k-points) to 11 s (1,136 irreducible k-points) on 4 vCPUs (Intel Xeon), summing to 24 s.", "BoltzTraP2, band interpolation and Boltzmann transport (18 atoms, 11 bands, 3,187 irreducible k-points): 46 s on 32 vCPUs (AMD EPYC).", "Together these used 7.1 vCPU-hours."]}}